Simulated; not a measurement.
{"formula": "SrHgF4", "space_group": "P4/mmm", "property": "spin–orbit splittings at the band edges", "method": {"name": "r²SCAN with spin–orbit coupling", "program": "dft", "known_error": "In our tests on 11 semiconductors with no atom heavier than tellurium, r²SCAN's split-off energies were typically 5% under the measured ones (in Carrier and Wei, arXiv:cond-mat/0403409), while its gaps are usually too narrow, and its spin splittings have had only one test against measurement (Sakano et al., arXiv:1205.3005)."}, "notes": ["The bands, and so the gap, were made self-consistent with spin–orbit coupling, with no atom moved.", "The crystal has an inversion, which with time reversal keeps every level twofold, so no band's spins are split.", "The remaining notes are on the crystal's structure and ground state.", "The gap of a halide in r²SCAN is typically 25 to 35% too narrow, by our tests.", "With spin–orbit coupling a gap in r²SCAN is usually too narrow, so it needn't be nearer the real one than the gap without."], "structure": {"cell": {"a": 4.013, "c": 5.659}, "sites": [["Sr", "1a", 0, 0, 0], ["Hg", "1d", 0.5, 0.5, 0.5], ["F", "4i", 0, 0.5, 0.2576]], "relaxed_in": "r²SCAN", "starting_structure": "a calculated one from the Alexandria database"}, "values": {"r²SCAN_gap_without_the_coupling_eV": 2.95, "r²SCAN_gap_with_the_coupling_eV": 2.77, "valence_top_at": "Γ", "conduction_bottom_at": "Γ", "valence_spin_splitting_meV": 0, "valence_spin_splitting_coefficient_α_eV_Å": 0, "conduction_spin_splitting_meV": 0, "conduction_spin_splitting_coefficient_α_eV_Å": 0}, "ground_state": {"method": "r²SCAN", "program": "dft", "energy_above_hull_meV_per_atom": 11, "magnetic_order": "none"}, "notes_on_the_results": {"notes": ["Without the coupling, neither edge is a threefold level that lies clear of the other bands, so no split-off energy is given."]}, "run_times": {"this_property": ["r²SCAN+SOC single point with band energies (6 atoms, 96 k-points, with a search for the band edges over many further k-points): 4 s on 16 vCPUs (Intel Xeon)."]}}